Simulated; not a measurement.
{"formula": "Ni2RhSb", "space_group": "I-4m2", "property": "Mössbauer parameters", "of": {"nucleus": "121Sb"}, "method": {"name": "r²SCAN", "program": "dft", "known_error": "In our tests its isomer shifts missed 16 measured ones by 0.5 mm/s on average, and its quadrupole couplings missed 83 measured ones of various elements, three of them Sb's, by 10% in the median."}, "notes": ["The parameters are for atoms at rest. Velocities are for the γ ray of 37.13 keV. The coupling is eQVzz, for the ground level's tabulated quadrupole moment Q of −543 mb (Stone, IAEA, INDC(NDS)-0833, 2021).", "The isomer shift is against InSb, from the density at the nucleus by a straight line that is fitted to the measured shifts of 16 sites. In our tests that line put InSb itself at +0.47 mm/s, and not at zero. How well it ranks similar crystals hasn't been tested.", "Spin–orbit coupling is left out, which can move the gradients at and beside Sb. In our tests it moved some heavy elements' by next to nothing, and Bi's in Bi₂Se₃ by over half."], "structure": {"cell": {"a": 3.841, "c": 7.321}, "sites": [["Ni", "2a", 0, 0, 0], ["Ni", "2c", 0, 0.5, 0.25], ["Rh", "2b", 0, 0, 0.5], ["Sb", "2d", 0, 0.5, 0.75]], "relaxed_in": "r²SCAN", "starting_structure": "a calculated one from the Alexandria database"}, "values": {"sites": {"Sb": {"isomer_shift_mm_per_s": 3.5, "quadrupole_coupling_mm_per_s": 1.88, "Vzz_1e21_V_per_m2": -4.28, "asymmetry": 0, "Vzz_axis": "along c"}}}, "ground_state": {"method": "r²SCAN", "program": "dft", "energy_above_hull_meV_per_atom": 104, "magnetic_order": "none"}, "notes_on_the_results": {"notes": ["By Löwdin's projections, Sb's valence shell holds 1.52 s and 3.51 p electrons, of which the p orbital along the axis of Vzz holds 1.19 electrons, and the two across it 1.16 each on average. These counts move charge from anions to cations, so they compare only between sites with like neighbours, and to about 0.03 electron. In our tests an imbalance of under 0.2 electron followed the gradient poorly. In a few test crystals an s electron was worth about −19 mm/s of shift, and a p electron +1."]}, "run_times": {"this_property": ["r²SCAN single point with electric field gradients (4 atoms, 21,296 k-points): 40 s on 16 vCPUs (Intel Xeon).", "r²SCAN single point with electric field gradients (4 atoms, 7,776 k-points): 73 s on 4 vCPUs (Intel Xeon).", "r²SCAN single point (4 atoms, 3,888 k-points): 44 s on 4 vCPUs (Intel Xeon).", "Together these used 18 vCPU-minutes."]}}